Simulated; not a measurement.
{"what": "The passage of one Zr atom through graphene with a four-atom hole (one C and its three neighbours).", "series": ["Metals through graphene with a four-atom hole (one C and its three neighbours) (the metal changes)", "Zr through openings in graphene (the opening changes)"], "method": "Plane-wave PAW DFT in our DFT code, with a smooth cutoff about 390 eV, Gaussian smearing of 0.05 eV, a dipole correction and a search for lower electronic states at each minimum and top. Structures, and every value that names no other method, are from r²SCAN+rVV10 on a shifted 2×2 k-mesh, at its own lattice constant. The values of HSE06+rVV10, rev-vdW-DF2, RPBE are single points at those structures, and not their own minima or saddles. HSE06's rVV10 has our DFT code's own fitted damping. RPBE has no dispersion. Each value under energies includes the change that r²SCAN+rVV10 gave on a shifted 4×4 k-mesh. The periodic cell is neutral, with one guest, and the sheet free-standing, with no substrate, metal film or field. Energies are static, with no zero-point or thermal terms, and with collinear spin and no spin–orbit coupling.", "search": "The learned potential PET-MAD-S 1.6 proposed the structures: it dropped the atom on up to ten spots of each face (or of one, where they're alike) and put it at 16 random places in the sheet, all within 3.0 Å of the defect's middle, and relaxed 1 way through, of which 1 had its minima relaxed in DFT. The minima and tops given here were then relaxed in r²SCAN+rVV10, with every atom free and the cell fixed, the tops by a climbing elastic band. The atom was also dropped into the widest channel in r²SCAN+rVV10 itself. The path is the lowest over all those hops, which may be joined through copies by symmetry. Hops that looked far lower than the highest weren't climbed. No path was tried on which the atom stays behind in place of one of the sheet's, so a lower route may exist.", "lab_check": "The barriers are unchecked, as we found no measured one for a metal's passage through a known opening. Against related measurements, mostly on supported sheets or bulk crystals, r²SCAN+rVV10 missed two of our marks. Taking a top under the free atom's energy plus 0.3 eV as passable, it gave 4 of 5 reported outcomes (3 of them inferred with DFT's help), but not the only one that was blocked, Au at bilayer silica. For K on graphene it gave a binding 46% (0.46 eV) stronger, and a height just over 7% lower, than those on graphite, against marks of 25% and 7%. It met our marks on 6 bond lengths in graphene's holes (1.2% off on average; 4 are EXAFS fits of N-doped carbon powders) and on adatoms' sites and magnetism (5 of 6 right, but not Co's site).", "known_errors": "The search can miss a lower path or minimum. A second one, with other random starts and twice the effort, moved 5 of 58 random cases' barriers by over 0.1 eV: one down by 0.4 eV (53%), and four up by 8 to 14%. Another learned potential led DFT to a barrier over 0.1 eV lower in 2 of 27 (by 4 to 5%), and to such a deeper minimum in 1 of 28 (by 7% of its binding). Cells about twice as large moved 10 barriers by 0.05 eV on average (1.5% of their mean, but 45% of the smallest), and their binding energies by up to 7%, though the cases that depend most on the k-mesh weren't among them. In 4 cases VASP, on the same structures, differed by up to 0.02 eV in the barrier (at most 8%) and up to 0.13 eV in the binding energy (29% of that one).", "definitions": "A minimum counts if the guest has pulled none of the sheet's atoms from its place and lies within 3.8 Å of the defect's axis, or else only where no other was found. A landing is the lowest such one that an atom dropped from that side relaxed into, which can lie within the sheet, or at which the proposed paths stopped at over 0.5 Å from the middle on that side, if the way from there has the same top. A barrier is the path's top over that landing, so it leaves out the energy to get away again afterwards. The binding energy is the free atom's and the empty sheet's, less that of the deepest minimum that counts, which needn't lie on the path. A height is over the sheet's middle plane, as that lies about the atom. The solid metal is hcp Zr.", "empty_sheet": {"cell": "C68", "unstrained_lattice_constant_A": 2.455, "faces_are_alike": true, "widest_straight_channel_radius_to_the_nuclei_A": 2.25, "buckling_A": 0.0, "cell_moment_muB": {"r²SCAN+rVV10": 1.0, "HSE06+rVV10": 1.0, "rev-vdW-DF2": 0.0, "RPBE": 0.0}, "about_the_moments": "On the finer k-mesh r²SCAN+rVV10 gives the cell 1.23 μB, so these moments, and the splitting of any levels, come partly from the coarser one.", "work_function_of_the_upper_face_eV": 4.83, "about": "This is the lowest form that was found from starts near the plain cut. One whose atoms have hopped to other sites could be lower.", "largest_move_as_the_opening_relaxed_A": 0.43}, "free_atom_moment_muB": {"r²SCAN+rVV10": 4.0, "HSE06+rVV10": 4.0, "rev-vdW-DF2": 2.0, "RPBE": 2.0}, "outcome": "In r²SCAN+rVV10 the opening holds the atom 5.1 eV more tightly than the perfect sheet does, so getting away costs more than passing.", "energies": {"barrier_from_above_eV": {"r²SCAN+rVV10": 0.19, "HSE06+rVV10": 0.3, "rev-vdW-DF2": 0.25, "RPBE": 0.32}, "binding_energy_eV": {"r²SCAN+rVV10": 6.97, "HSE06+rVV10": 7.35, "rev-vdW-DF2": 6.78, "RPBE": 5.74}, "top_over_the_free_atom_eV": {"r²SCAN+rVV10": -6.78, "HSE06+rVV10": -7.05, "rev-vdW-DF2": -6.52, "RPBE": -5.42}, "deepest_minimum_over_the_solid_metal_eV": {"r²SCAN+rVV10": -1.01}, "top_over_the_solid_metal_eV": {"r²SCAN+rVV10": -0.82}, "deepest_minimum_over_an_adatom_on_the_perfect_sheet_eV": {"r²SCAN+rVV10": -5.11, "HSE06+rVV10": -5.34, "rev-vdW-DF2": -4.63, "RPBE": -4.35}, "top_over_an_adatom_on_the_perfect_sheet_eV": {"r²SCAN+rVV10": -4.91, "HSE06+rVV10": -5.04, "rev-vdW-DF2": -4.37, "RPBE": -4.03}}, "agreement": {"barrier_from_above": "The 4 functionals span 0.13 eV (68% of r²SCAN+rVV10's value), and agree on the sign.", "binding_energy": "The 4 functionals span 1.61 eV (23% of r²SCAN+rVV10's value), and agree on the sign.", "top_over_the_free_atom": "The 4 functionals span 1.63 eV (24% of r²SCAN+rVV10's value), and agree on the sign."}, "landing_from_above": {"height_A": 0.26, "nearest_neighbours_A": {"C": [2.27, 2.28, 2.36, 2.37, 2.65, 2.66]}, "guest_hirshfeld_moment_muB": 0.0, "guest_bader_charge_e": 2.1, "sheet_bonds_opened": ["C–C from 1.74 to 2.61 Å", "C–C from 1.73 to 2.61 Å"], "largest_move_of_a_sheet_atom_A": 0.76, "cell_moment_muB": {"r²SCAN+rVV10": 0.0, "HSE06+rVV10": 0.0, "rev-vdW-DF2": 0.0, "RPBE": 0.0}, "work_function_of_the_upper_face_eV": 4.2}, "top_of_the_path": {"height_A": 0.02, "nearest_neighbours_A": {"C": [2.33, 2.34, 2.45, 2.48, 2.51, 2.52, 2.7]}, "guest_hirshfeld_moment_muB": 0.0, "guest_bader_charge_e": 2.15, "sheet_bonds_opened": ["C–C from 1.74 to 2.59 Å", "C–C from 1.73 to 2.54 Å", "C–C from 1.74 to 2.52 Å"], "largest_move_of_a_sheet_atom_A": 0.58, "cell_moment_muB": {"r²SCAN+rVV10": 0.0, "HSE06+rVV10": 0.0, "rev-vdW-DF2": 0.0, "RPBE": 0.0}, "work_function_of_the_upper_face_eV": 4.46, "energy_of_bending_the_sheet_alone_eV": 5.08}, "path": {"about": "From above to below, in r²SCAN+rVV10, without the finer mesh. Energies count from the landing from above, and the images' include the smearing's entropy.", "steps": [{"minimum_eV": 0.0, "height_A": 0.26, "nearest_neighbours_A": {"C": [2.27, 2.28, 2.36, 2.37, 2.65, 2.66]}}, {"hop": "climbed", "top_eV": 0.19, "images_height_A": [0.26, 0.19, 0.02, -0.19, -0.26], "images_eV": [0.0, 0.15, 0.19, 0.13, -0.03], "images_cell_moment_muB": [0, 0, 0, 0, 0]}, {"minimum_eV": 0.0, "height_A": -0.26, "nearest_neighbours_A": {"C": [2.27, 2.28, 2.36, 2.37, 2.65, 2.66]}}], "crosses_this_far_from_the_axis_A": 0.1, "higher_paths_tops_eV": [0.35]}, "structures": {"about": "Cartesian positions in Å, from r²SCAN+rVV10, of the guest and of 24 of the sheet's atoms about its way.", "cell": [[14.728, 0.0, 0.0], [-7.364, 12.755, 0.0], [0.0, 0.0, 14.0]], "empty": ["C -0.87 2.08 0.00", "C -1.16 3.49 0.00", "C 2.44 -4.18 0.00", "C 1.37 -1.79 0.00", "C 2.44 -2.75 0.00", "C 2.23 -0.29 0.00", "C 3.61 -0.74 0.00", "C 0.87 2.08 0.00", "C 2.08 1.20 0.00", "C 0.00 4.28 0.00", "C 1.16 3.49 0.00", "C 3.71 -2.14 0.00", "C 4.84 -0.02 0.00", "C 3.50 2.02 0.00", "C -3.61 -0.74 0.00", "C -2.44 -4.19 0.00", "C -3.71 -2.14 0.00", "C -2.44 -2.76 0.00", "C -2.24 -0.28 0.00", "C -3.50 2.02 0.00", "C -2.09 1.21 0.00", "C 0.00 -4.04 0.00", "C -1.37 -1.79 0.00", "C 0.00 -2.41 0.00"], "landing_from_above": ["Zr 0.23 0.12 0.29", "C -1.13 1.96 -0.33", "C -1.17 3.41 -0.19", "C 2.41 -4.17 -0.21", "C 1.13 -1.96 -0.34", "C 2.36 -2.72 -0.21", "C 2.49 0.09 0.53", "C 3.66 -0.66 0.26", "C 1.32 2.10 0.55", "C 2.59 1.49 0.50", "C 0.02 4.17 0.04", "C 1.26 3.49 0.29", "C 3.62 -2.07 0.00", "C 4.92 0.03 0.19", "C 3.79 2.19 0.29", "C -3.69 -0.80 -0.04", "C -2.49 -4.21 0.01", "C -3.79 -2.19 0.02", "C -2.53 -2.79 -0.01", "C -2.35 -0.33 -0.15", "C -3.60 2.00 -0.15", "C -2.31 1.22 -0.22", "C -0.06 -4.12 -0.13", "C -1.47 -1.87 -0.13", "C -0.10 -2.61 -0.21"], "top_of_the_path": ["Zr 0.01 -0.10 0.02", "C -1.21 2.06 -0.45", "C -1.20 3.47 -0.24", "C 2.44 -4.23 -0.19", "C 1.19 -2.08 -0.33", "C 2.42 -2.79 -0.25", "C 2.43 0.01 0.39", "C 3.64 -0.69 0.13", "C 1.22 2.06 0.46", "C 2.48 1.42 0.34", "C 0.00 4.20 0.01", "C 1.21 3.47 0.25", "C 3.66 -2.11 -0.10", "C 4.90 0.00 0.10", "C 3.70 2.14 0.19", "C -3.64 -0.70 -0.15", "C -2.44 -4.23 0.19", "C -3.67 -2.11 0.09", "C -2.42 -2.79 0.24", "C -2.43 -0.01 -0.41", "C -3.69 2.13 -0.18", "C -2.46 1.41 -0.34", "C 0.00 -4.24 0.00", "C -1.20 -2.08 0.32", "C 0.00 -2.80 0.00"]}, "run_times": ["relaxation with r²SCAN+rVV10 in our DFT code (2 atoms): 4 s on 8 vCPUs (AMD EPYC).", "starting structures, relaxed by the learned potential PET-MAD-S 1.6 (68 atoms): 57 s on 4 vCPUs (AMD EPYC).", "r²SCAN+rVV10 relaxations in our DFT code, with searches for lower electronic states, 21 runs (68 to 69 atoms): 73 to 442 s each on 16 vCPUs (AMD EPYC, Intel Xeon).", "a search for resting places and paths, by the learned potential PET-MAD-S 1.6 (69 atoms): 259 s on 8 vCPUs (AMD EPYC).", "r²SCAN+rVV10 climbing elastic band in our DFT code, with a search for lower electronic states at its top, 2 runs (69 atoms): 295 to 739 s each on 16 vCPUs (AMD EPYC).", "single points in our DFT code, with searches for lower electronic states, by r²SCAN+rVV10, rev-vdW-DF2, RPBE, 4 runs (1 to 69 atoms): 99 to 301 s each on 16 vCPUs (AMD EPYC, Intel Xeon).", "HSE06+rVV10 single point in our DFT code, started from r²SCAN+rVV10's, with searches for lower electronic states, 4 runs (1 to 69 atoms): 13 to 44 s each on one H200.", "single points in our DFT code, with searches for lower electronic states, by r²SCAN+rVV10 (68 atoms): 770 s on 16 vCPUs (Intel Xeon).", "r²SCAN+rVV10 single points of the free atom in our DFT code, from 2 starts of its spin, with searches for lower electronic states (1 atoms): 224 s on 8 vCPUs (Intel Xeon).", "rev-vdW-DF2 single points of the free atom in our DFT code, from 2 starts of its spin, with searches for lower electronic states (1 atoms): 248 s on 8 vCPUs (Intel Xeon).", "RPBE single points of the free atom in our DFT code, from 2 starts of its spin, with searches for lower electronic states (1 atoms): 140 s on 8 vCPUs (Intel Xeon).", "HSE06+rVV10 single points of the free atom in our DFT code, from 2 starts of its spin, with searches for lower electronic states (1 atoms): 227 s on 8 vCPUs (AMD EPYC).", "r²SCAN+rVV10 relaxation of the solid metal in our DFT code (2 atoms): 18 s on 8 vCPUs (Intel Xeon)."]}